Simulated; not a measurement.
{"formula": "MgGeB2O6", "space_group": "C2/c", "property": "effective masses", "method": {"name": "r²SCAN without spin–orbit coupling or phonons, as the bare bands' conductivity masses, averaged over each edge's carriers at 300 K", "program": "The DFT code and BoltzTraP2 26.3.1", "known_error": "In our tests against HSE06 with spin–orbit coupling, r²SCAN's mean masses were 8% off for the electrons of 12 semiconductors and 13% off for the holes of nine, which were mostly too light."}, "notes": ["A carrier's mass is the harmonic mean over directions.", "The distance to the next band is the least at one k-point, among the states within 0.1 eV of the edge.", "Coordinates of k are in the reciprocal axes of the conventional cell.", "The remaining notes are on the crystal's structure and ground state.", "The gap in r²SCAN is typically 20 to 30% too narrow, by our tests."], "caution": "The crystal's structure or ground state is in some doubt; see the notes after the results.", "values": {"electron_mass_mₑ": 0.56, "electron_masses_by_direction_mₑ": {"at 9° from the normal to the bc plane": 0.47, "along b": 0.55, "at 9° from c": 0.69}, "electron_density_of_states_mass_mₑ": 0.55, "effective_density_of_conduction_states_at_300_K_per_cm3": 1e+19, "conduction_bottom_at": "Γ", "distance_to_the_next_conduction_band_eV": 1.4, "hole_mass_mₑ": 2.7, "hole_masses_by_direction_mₑ": {"at 12° from a": 1.7, "along b": 2.8, "at 12° from the normal to the ab plane": 6.2}, "hole_density_of_states_mass_mₑ": 3.1, "effective_density_of_valence_states_at_300_K_per_cm3": 1.3e+20, "valence_top_at": "zone-boundary point k = (1, 0, 0)", "distance_to_the_next_valence_band_eV": 0.57}, "structure": {"cell": {"a": 9.247, "b": 8.187, "c": 5, "beta": 113.12}, "sites": [["Mg", "4e", 0, 0.1002, 0.25], ["Ge", "4e", 0, 0.7203, 0.25], ["B", "8f", 0.2068, 0.4199, 0.1703], ["O", "8f", 0.1107, 0.2769, 0.136], ["O", "8f", 0.1243, 0.1026, 0.6854], ["O", "8f", 0.1588, 0.4535, 0.8357]], "relaxed_in": "r²SCAN", "starting_structure": "a calculated one from the Alexandria database"}, "ground_state": {"method": "r²SCAN", "program": "dft", "energy_above_hull_meV_per_atom": 88, "magnetic_order": "none"}, "notes_on_the_results": {"notes": ["The remaining notes are on the crystal's structure and ground state.", "The crystal lies 88 meV per atom above another structure of this formula, one from Alexandria in space group R-3."]}, "run_times": {"this_property": ["r²SCAN single point with band energies, 5 runs (20 atoms, 60 k-points): from 9 s (bands at 89 k-points) to 18 s (bands at 320 k-points) on 16 vCPUs (AMD EPYC), summing to 69 s.", "BoltzTraP2, band interpolation and Boltzmann transport (20 atoms, 3 bands, 520 irreducible k-points): 6 s on 4 vCPUs (AMD EPYC).", "Together these used 19 vCPU-minutes."]}}